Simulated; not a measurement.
{"formula": "La2CuFeO6", "space_group": "P2_1/c", "property": "electronic permittivity and Born charges", "method": {"name": "HSE06 perturbation theory, with the ions held, on the structure from r²SCAN+U (U = 2.5 eV on Fe), in its magnetic order", "program": "dft", "known_error": "In our tests of HSE06 on 15 magnetic insulators, beside four in which it gave no value or didn't finish, the electronic permittivity was typically 6% from the measured one, and no crystal's mean error was much over 10%, except in two compounds of Eu, whose values were 20 and 51% too high."}, "notes": ["The indices and the reflectance, at normal incidence, hold well below the gap and above the vibrations, and the polarisability is by Clausius and Mossotti's relation. A single permittivity is a mean over directions, and the single index and the reflectance follow from the mean electronic permittivity. The principal indices are listed lowest first, and the birefringence is their spread.", "Tensors have x along a and y in the plane of a and b, and a Born tensor is that of the atom at its site's listed position, with a row for each direction of the field. An element's sites are numbered in the structure's order.", "The structure's stability wasn't tested in HSE06.", "The remaining notes are on the crystal's structure and ground state.", "r²SCAN+U can choose the wrong magnetic order, or give one to a crystal that really has none."], "caution": "Some of these results are doubtful; see the notes after them.", "structure": {"cell": {"a": 5.529, "b": 5.503, "c": 9.547, "beta": 125.41}, "sites": [["La", "4e", 0.255, 0.0243, 0.7496], ["Cu", "2a", 0, 0, 0], ["Fe", "2d", 0.5, 0, 0.5], ["O", "4e", 0.1823, 0.0092, 0.251], ["O", "4e", 0.2628, 0.7234, 0.0367], ["O", "4e", 0.3133, 0.2251, 0.0369]], "relaxed_in": "r²SCAN+U (U = 2.5 eV on Fe)", "starting_structure": "a guess, made by putting other elements into another crystal's structure, and relaxing or resizing it with learned potentials"}, "values": {"electronic_permittivity": 8.17, "refractive_index": 2.86, "principal_refractive_indices": [2.826, 2.86, 2.891], "birefringence": 0.065, "reflectance_below_the_gap": 0.232, "electronic_polarisability_Å3_per_formula_unit": 19.9, "electronic_permittivity_tensor": [[8.35, 0, 0.05], [0, 8.18, 0], [0.05, 0, 8.0]], "born_charges_e": [{"site": "La", "mean": 4.24, "tensor": [[4.44, -0.24, 0.24], [-0.25, 4.17, 0.02], [-0.21, -0.14, 4.11]]}, {"site": "Cu", "mean": 2.85, "tensor": [[2.89, -0.25, 0.49], [0.14, 2.79, 0.04], [-0.35, 0.07, 2.88]]}, {"site": "Fe", "mean": 4.97, "tensor": [[5.06, -0.1, -0.2], [0.06, 4.9, -0.05], [0.11, -0.01, 4.94]]}, {"site": "O1", "mean": -2.73, "tensor": [[-2.49, -0.07, -0.07], [-0.14, -2.07, -0.02], [0.36, -0.08, -3.63]]}, {"site": "O2", "mean": -2.7, "tensor": [[-2.89, 0.83, -0.18], [0.63, -3.04, 0.31], [0, 0.06, -2.18]]}, {"site": "O3", "mean": -2.72, "tensor": [[-3.04, -0.59, -0.14], [-0.81, -2.9, -0.13], [-0.02, 0.16, -2.21]]}]}, "ground_state": {"method": "r²SCAN+U", "program": "dft", "energy_above_hull_meV_per_atom": 0, "magnetic_order": "ferrimagnetic"}, "notes_on_the_results": {"notes": ["Where the gap without exact exchange is narrow or closed, as it is here, HSE06's electronic permittivity can be far off.", "The remaining notes are on the crystal's structure and ground state.", "The crystal has moments on Cu, which has no U, and in our tests on such compounds the gap in r²SCAN+U was typically a third of HSE06's."]}, "run_times": {"this_property": ["HSE06 single point (20 atoms, 36 k-points, spin-polarised): 84 s on 16 vCPUs (Intel Xeon).", "HSE06 DFPT permittivity and Born charges with their ground state (20 atoms, 36 k-points, further k-points of its own for the field's response, spin-polarised): 26 min on 32 vCPUs (Intel Xeon).", "Together these used 14 vCPU-hours."]}}